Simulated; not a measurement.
{"formula": "Mn2MoAl", "space_group": "Fm-3m", "property": "plasma frequency and Fermi velocity", "method": {"name": "r²SCAN", "program": "The DFT code and BoltzTraP2 26.3.1", "known_error": "In our tests on 28 metals, its plasma frequencies missed the measured ones by 13% in the median and were mostly too high, most of all in the magnets Fe and FeSn, at 1.7 and 2.6 times the measured."}, "notes": ["BoltzTraP2 interpolated the bands from 120 irreducible k-points. The sums over the Fermi surface are at 300 K, without spin–orbit coupling. The plasma frequency is Drude's, unscreened. All electrons are taken to have one mean free path λ, which isn't calculated. Correlations that make electrons heavier are left out.", "These are the figures of the magnetic order that is given, and can change much with that order.", "The remaining notes are on the crystal's structure and ground state.", "r²SCAN can give a metal moments that are too large, or that the real one lacks, and can choose the wrong order.", "r²SCAN's large moments on Mn made several metals' volumes over 5% too large in our tests."], "values": {"plasma_frequency_eV": 3.25, "rms_fermi_velocity_1e5_m_per_s": 3.81, "resistivity_times_mean_free_path_1e-16_ohm_m2": 18.7, "spin_polarisation_of_current_percent": 24}, "structure": {"cell": {"a": 6.141}, "sites": [["Mn", "8c", 0.25, 0.25, 0.25], ["Mo", "4a", 0, 0, 0], ["Al", "4b", 0.5, 0.5, 0.5]], "relaxed_in": "r²SCAN", "starting_structure": "a calculated one from the Open Quantum Materials Database"}, "ground_state": {"method": "r²SCAN", "program": "dft", "energy_above_hull_meV_per_atom": 73, "magnetic_order": "ferrimagnetic"}, "notes_on_the_results": {"notes": ["The mean plasma frequency is 2.55 eV for the majority spin and 2.00 eV for the minority spin, which add in squares. In these sums the two spins have 0.17 and 0.23 states per eV and atom, with root-mean-square velocities of 4.59 and 3.11 × 10⁵ m/s. With one relaxation time, the current's spin polarisation is 24%, in favour of the majority spin."]}, "run_times": {"this_property": ["r²SCAN single point with band energies, 3 runs (4 atoms, 15×15×15 k-mesh, spin-polarised): from 13 s (bands at 56 k-points) to 20 s (bands at 320 k-points) on 4 vCPUs (AMD EPYC), summing to 47 s.", "BoltzTraP2, band interpolation and Boltzmann transport, 2 runs (4 atoms, 7 bands): 9 s (56 irreducible k-points) and 10 s (120 irreducible k-points) on 4 vCPUs (AMD EPYC).", "Together these used 4.4 vCPU-minutes."]}}